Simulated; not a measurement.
{"formula": "Pd2Si", "space_group": "P4/nmm", "property": "surface energy and work function", "of": {"face": "(0 0 1)", "termination": "Pd, with Si at 0.75 Å beneath it as cut"}, "method": {"name": "r²SCAN on a slab", "program": "dft", "known_error": "In our r²SCAN tests, work functions were 0.2 eV too low on average and up to 0.7 (37 faces of 16 crystals), and five elements' mean surface energies within 21% of measurement; compounds' are untested."}, "notes": ["The surface stress is rough: in our test on one face of a metal, it went from 0.8 to 1.9 N/m with the mesh and the thickness.", "The cut breaks 28.4 Pd–Pd (3.08 Å) and 14.2 Pd–Si (2.31 Å) bonds per nm², for the two new faces together.", "The slab is bare and stoichiometric. A learned potential (PET-OMat) chose its cut and starting positions, from which r²SCAN relaxed it. A reconstruction may have been missed, and no other thickness was tried."], "values": {"surface_energy_J_per_m2": 1.51, "work_function_eV": 4.44, "tensile_surface_stress_averaged_over_directions_N_per_m": 0.0, "outer_atoms_move_out_from_slab_middle_A": {"Pd": -0.18}}, "measured": ["Measured on Pd2Si (P-62m): work function 5.1 eV."], "structure": {"origin_choice": 2, "cell": {"a": 3.756, "c": 6.209}, "sites": [["Pd", "2a", 0.75, 0.25, 0], ["Pd", "2c", 0.25, 0.25, 0.375], ["Si", "2c", 0.25, 0.25, 0.7465]], "relaxed_in": "r²SCAN", "starting_structure": "a calculated one from the Alexandria database", "slab": {"atoms": 36, "thickness_A": 18.6, "surface_cell": {"a": 5.31, "b": 5.31, "gamma": 90.0}}}, "ground_state": {"method": "r²SCAN", "program": "dft", "energy_above_hull_meV_per_atom": 62, "magnetic_order": "none"}, "notes_on_the_results": {"notes": ["Relaxing doubles the face's cell.", "The remaining notes are on the crystal's structure and ground state.", "The crystal lies 62 meV per atom above another structure of this formula, a measured one (COD 9017376) in space group P-62m."]}, "run_times": {"this_property": ["The learned potential PET-OMat, first guess at the structure, which DFT may not use (6 atoms): 7 s on 4 vCPUs (Intel Xeon).", "The learned potential PET-OMat, screening and relaxations of candidate slabs, 3 runs (at most 112 atoms): from 42 s (1 face) to 4.8 min (12 faces) on 16 vCPUs (AMD EPYC), summing to 6.2 min.", "r²SCAN relaxation in a fixed cell, 4 runs (cell with vacuum): from 27 s (24 atoms, 60 k-points, 5 steps) to 62 s (48 atoms, 30 k-points, 5 steps) on 16 vCPUs (AMD EPYC), summing to 2.7 min.", "r²SCAN single point, 6 runs: from 12 s (12 atoms, 11×11×11 k-mesh) to 80 s (48 atoms, 75 k-points, cell with vacuum) on 16 vCPUs (AMD EPYC), summing to 4.2 min.", "r²SCAN single point, 2 runs (6 atoms): 26 s (2,430 k-points) and 96 s (3,267 k-points) on 4 vCPUs (AMD EPYC).", "Together these used 3.6 vCPU-hours.", "These runs were for 4 cuts of its faces together."]}}